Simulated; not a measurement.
{"material": "amorphous SiO₂/largely crystalline HfO₂ with an oxide layer of 75% Pm and 25% Pb", "family": "dipole layers between amorphous silica and largely crystalline hafnia", "design": {"dopant": "Pm", "codopant": "Pb", "share": 25}, "added_cations_1e14_per_cm2": {"Pb": 1.81, "Pm": 5.44}, "method": "Learned potentials made this structure. NEP89 quenched the two films, and PET-MAD relaxed them, and then, with every mass set to 25 u, melted the middle of the stack at 5000 K, held it at 3200 K for 4.5 ps, cooled it to 1400 K in 9 ps and then to 100 K, and relaxed it. r²SCAN in our DFT code at 500 eV (PAW, Γ point, dipole correction) then relaxed it for up to 12 steps, towards 0.12 eV/Å. Atoms tagged 0 stayed where the potentials put them, and those tagged 2 moved as one body. The undoped stacks' and crystalline oxides' values were calculated beforehand in our DFT code, with the same PAW files. A threshold shift is the vacuum step of a blank, which is the same stack with a layer of HfO₂, less this stack's. The learned potential is poor for open 4f shells, so it melted La in place of Pm, and only the DFT relaxation tells the two apart. There Pm is trivalent, with its 4f electrons held in the core, so their levels are left out of the gap.", "check_against_measurements": "This method missed its check: for six elements, differences between mean shifts were 0.32 V off, where 0.25 was allowed and predicting no change gives 0.44. That supports a large change's direction, and not its size. The other quantities are unchecked. No measured shift was compared for Pb. No measured shift was compared for Pm.", "limits": "There is no silicon channel, gate metal or fixed charge, and the layer was put at the interface by hand. The potentials have no explicit long-range electrostatics. PET-MAD's energies favour large dipoles more than r²SCAN's do, so it probably exaggerates differences between layers. The slab's free faces can set its gap. The melt's height is fixed by an assumed volume for each oxide, which the added thickness mostly repeats.", "note": "This is one small glass. Its step scatters from glass to glass by 0.6 to 1.2 V, depending on the layer, so only the mean of many is a prediction. A state's shares are as our DFT code divides it among the atoms, and another division would give other shares.", "caution": "Some of these results are doubtful; see the notes after them.", "zero_of_the_shifts": "The blank only adds HfO₂ to HfO₂, which should shift nothing, yet its vacuum step lies 0.26 ± 0.05 V from that of the stack with no layer, for an unknown cause. So the zero of these shifts is unsure by about that much, and those from the blank were mostly more negative than the measured ones.", "threshold_shift_of_all_cells_V": {"mean": -0.621, "standard_error": 0.069, "cells": 128, "mean_from_the_stack_with_no_layer": -0.356}, "r2SCAN": {"vacuum_step_hafnia_less_silica_eV": -1.438, "slab_gap_eV": 3.115, "highest_filled_state_shares": {"O": 0.97, "Si": 0.03, "Hf": 0.0, "Pm": 0.0, "Pb": 0.0}, "lowest_empty_state_shares": {"O": 0.4, "Si": 0.02, "Hf": 0.03, "Pm": 0.03, "Pb": 0.52}, "threshold_shift_V": 0.67, "largest_force_left_eV_per_angstrom": 0.105, "dopants": {"Pb": {"effective_coordination_number": 3.31, "oxygen_bond_angstrom": 2.353, "share_of_its_oxygens_on_Si": 0.43, "share_of_its_oxygens_on_Hf": 0.71}, "Pm": {"effective_coordination_number": 5.55, "oxygen_bond_angstrom": 2.391, "share_of_its_oxygens_on_Si": 0.59, "share_of_its_oxygens_on_Hf": 0.62}}, "Si_O_Si_bridges": 40, "oxygens_on_one_Si": 17, "O_O_bonds": 0}, "structure_from_the_learned_potentials": {"cell_angstrom": [10.5, 10.5, 30.0], "elements": "O Si Si O O Si Si O O Si O O O O O O Si Si O O O O O Si O O O O O Si O O Si Si Si O O O O O Si O Si O O Si O Si O O O O O O Si Si Si O Si O Si O O O O O Si Si Si O O O O O Hf O O O O O Hf O Hf O Hf O O O O Hf O O O O O Hf O Hf Hf O Hf O O Hf Hf O O O O Hf O O Hf O O Hf Hf O Hf Hf O Hf Hf O O O Hf O O O O Hf O Hf O O Hf Hf O O O O O O O Pm O O O O O O O O Pm Pm O Pb Pm Pm Pb O Pm", "tags": "1000100101101101111100110000111110100111001011001001100111001011001001112222122121212212112222211222212112121122122112121111112121122112221111111111111111111111111", "positions_angstrom": [[10.082, 3.127, 10.476], [0.858, 0.258, 6.873], [0.683, 7.931, 6.525], [0.767, 7.976, 8.155], [7.104, 2.305, 16.227], [5.648, 7.048, 6.78], [1.409, 3.101, 6.938], [4.113, 6.149, 12.772], [6.904, 7.275, 5.727], [1.999, 1.956, 12.625], [10.415, 7.229, 14.931], [8.52, 2.298, 8.4], [7.04, 10.235, 15.552], [9.566, 0.366, 12.035], [2.857, 6.079, 8.245], [8.104, 8.551, 11.546], [2.794, 7.028, 12.335], [7.082, 1.259, 14.976], [8.794, 5.094, 9.46], [1.889, 9.287, 10.517], [10.346, 3.455, 6.68], [1.143, 9.414, 5.991], [3.962, 0.231, 11.222], [9.507, 9.357, 11.517], [4.306, 6.373, 6.124], [8.108, 4.556, 7.179], [7.948, 8.412, 7.812], [8.141, 2.042, 5.927], [1.899, 0.303, 12.819], [8.404, 3.368, 9.764], [1.879, 1.183, 15.899], [2.695, 6.972, 10.725], [5.279, 5.959, 11.604], [8.178, 8.204, 6.191], [6.547, 8.846, 11.267], [1.36, 10.481, 8.396], [1.685, 6.778, 5.997], [1.933, 2.2, 11.014], [6.391, 9.571, 9.816], [3.11, 8.573, 12.71], [8.206, 0.493, 6.481], [6.148, 6.028, 7.928], [7.846, 5.404, 13.279], [6.993, 0.261, 7.576], [3.406, 2.514, 13.166], [2.745, 9.865, 11.748], [1.627, 2.932, 8.525], [8.802, 3.104, 7.004], [9.959, 9.235, 9.975], [5.395, 8.51, 7.509], [6.852, 3.969, 9.43], [7.827, 2.507, 11.112], [4.482, 5.203, 10.37], [9.749, 0.4, 6.995], [2.838, 5.842, 6.651], [1.164, 3.229, 10.041], [10.421, 7.05, 13.346], [6.585, 5.208, 12.19], [6.639, 9.308, 8.244], [1.596, 1.596, 6.305], [5.001, 4.865, 18.458], [2.412, 4.269, 6.365], [5.744, 7.443, 11.16], [10.277, 4.756, 17.051], [9.667, 7.594, 6.002], [8.064, 9.692, 5.486], [2.987, 5.679, 9.813], [0.899, 9.18, 9.246], [7.376, 5.182, 8.496], [9.202, 6.172, 12.73], [7.262, 6.121, 14.602], [1.82, 4.684, 10.299], [4.68, 6.55, 22.703], [4.35, 8.299, 24.514], [3.202, 10.05, 24.088], [7.159, 4.8, 24.467], [0.615, 2.455, 13.304], [9.603, 8.303, 24.511], [7.202, 10.053, 22.508], [1.236, 9.973, 18.677], [0.538, 1.3, 22.981], [8.363, 1.531, 20.166], [5.795, 4.799, 22.989], [8.83, 9.549, 19.489], [3.205, 3.049, 24.085], [1.907, 4.805, 24.464], [3.297, 1.35, 20.598], [7.208, 6.544, 22.506], [5.451, 3.339, 19.032], [2.258, 9.973, 20.436], [4.678, 3.05, 22.694], [4.676, 10.053, 22.703], [9.929, 6.553, 22.698], [1.905, 1.3, 24.454], [9.602, 4.805, 24.514], [1.012, 2.919, 16.978], [0.822, 8.28, 20.74], [8.458, 6.55, 24.091], [5.793, 1.302, 22.992], [9.6, 1.296, 24.509], [8.456, 3.051, 24.096], [2.197, 4.144, 15.931], [1.952, 3.054, 22.501], [7.244, 3.216, 20.345], [4.649, 1.413, 19.047], [7.208, 3.05, 22.509], [6.429, 8.284, 20.684], [9.928, 3.054, 22.705], [5.826, 1.708, 14.054], [9.223, 2.335, 12.557], [9.922, 10.05, 22.693], [7.161, 8.3, 24.459], [2.201, 6.592, 20.29], [1.952, 10.047, 22.5], [1.957, 6.55, 22.501], [1.771, 2.705, 20.274], [9.934, 4.884, 19.114], [4.347, 1.304, 24.513], [10.241, 8.482, 18.696], [3.204, 6.549, 24.089], [1.019, 4.781, 20.652], [7.297, 10.32, 20.466], [7.34, 6.378, 20.386], [6.063, 4.877, 20.96], [3.697, 10.085, 18.936], [9.977, 1.854, 16.29], [0.543, 4.804, 22.986], [6.297, 0.087, 18.75], [1.909, 8.302, 24.458], [2.659, 2.431, 18.371], [0.251, 2.97, 18.904], [8.456, 10.049, 24.09], [7.158, 1.304, 24.468], [2.67, 10.327, 17.157], [8.634, 4.771, 20.732], [4.349, 4.796, 24.508], [0.542, 8.304, 22.983], [5.79, 8.301, 22.989], [6.268, 5.929, 18.661], [2.743, 8.578, 16.342], [8.928, 6.774, 19.074], [0.784, 1.138, 20.893], [5.932, 1.428, 20.872], [3.412, 8.145, 20.41], [10.409, 8.538, 12.639], [5.429, 1.75, 11.795], [9.927, 9.39, 16.925], [8.358, 3.902, 13.639], [3.639, 5.492, 19.151], [1.455, 6.453, 13.048], [1.034, 6.698, 18.606], [4.382, 0.977, 16.96], [8.193, 3.709, 18.518], [8.468, 1.279, 14.11], [1.591, 6.361, 16.236], [4.096, 2.772, 15.534], [6.093, 9.782, 12.504], [5.818, 8.729, 14.518], [10.481, 10.486, 14.855], [8.607, 1.018, 17.844], [5.084, 8.313, 18.696], [5.032, 4.627, 16.843], [7.687, 4.57, 16.411]]}, "structure_after_r2SCAN": {"cell_angstrom": [10.5, 10.5, 30.0], "elements": "O Si Si O O Si Si O O Si O O O O O O Si Si O O O O O Si O O O O O Si O O Si Si Si O O O O O Si O Si O O Si O Si O O O O O O Si Si Si O Si O Si O O O O O Si Si Si O O O O O Hf O O O O O Hf O Hf O Hf O O O O Hf O O O O O Hf O Hf Hf O Hf O O Hf Hf O O O O Hf O O Hf O O Hf Hf O Hf Hf O Hf Hf O O O Hf O O O O Hf O Hf O O Hf Hf O O O O O O O Pm O O O O O O O O Pm Pm O Pb Pm Pm Pb O Pm", "tags": "1000100101101101111100110000111110100111001011001001100111001011001001112222122121212212112222211222212112121122122112121111112121122112221111111111111111111111111", "positions_angstrom": [[10.097, 3.179, 10.456], [0.858, 0.258, 6.873], [0.683, 7.931, 6.525], [0.767, 7.976, 8.155], [7.287, 2.208, 16.079], [5.648, 7.048, 6.78], [1.409, 3.101, 6.938], [4.219, 6.183, 12.74], [6.904, 7.275, 5.727], [2.112, 1.965, 12.537], [10.455, 7.091, 14.909], [8.52, 2.298, 8.4], [7.201, 10.177, 15.369], [9.766, 0.418, 11.964], [2.857, 6.079, 8.245], [8.137, 8.665, 11.651], [2.906, 7.071, 12.304], [7.18, 1.201, 14.811], [8.776, 5.121, 9.466], [1.878, 9.255, 10.517], [10.346, 3.455, 6.68], [1.143, 9.414, 5.991], [3.992, 0.235, 11.019], [9.578, 9.392, 11.527], [4.306, 6.373, 6.124], [8.108, 4.556, 7.179], [7.948, 8.412, 7.812], [8.141, 2.042, 5.927], [2.016, 0.316, 12.747], [8.4, 3.38, 9.756], [2.052, 1.107, 15.582], [2.753, 6.982, 10.705], [5.367, 5.982, 11.558], [8.178, 8.204, 6.191], [6.587, 8.895, 11.27], [1.36, 10.481, 8.396], [1.685, 6.778, 5.997], [1.948, 2.185, 10.943], [6.457, 9.599, 9.813], [3.244, 8.615, 12.626], [8.206, 0.493, 6.481], [6.148, 6.028, 7.928], [7.965, 5.468, 13.184], [6.993, 0.261, 7.576], [3.558, 2.493, 13.0], [2.83, 9.876, 11.65], [1.627, 2.932, 8.525], [8.802, 3.104, 7.004], [9.956, 9.19, 9.976], [5.395, 8.51, 7.509], [6.852, 3.969, 9.43], [7.846, 2.494, 11.095], [4.546, 5.239, 10.336], [9.749, 0.4, 6.995], [2.838, 5.842, 6.651], [1.187, 3.256, 10.028], [10.498, 7.066, 13.326], [6.694, 5.252, 12.124], [6.639, 9.308, 8.244], [1.596, 1.596, 6.305], [5.293, 4.773, 18.053], [2.412, 4.269, 6.365], [5.833, 7.471, 11.126], [10.516, 4.69, 16.679], [9.667, 7.594, 6.002], [8.064, 9.692, 5.486], [3.034, 5.683, 9.807], [0.899, 9.18, 9.246], [7.376, 5.182, 8.496], [9.324, 6.204, 12.6], [7.417, 6.195, 14.51], [1.872, 4.689, 10.314], [5.0, 6.483, 22.279], [4.67, 8.232, 24.09], [3.521, 9.983, 23.664], [7.478, 4.733, 24.043], [0.729, 2.463, 13.241], [9.923, 8.236, 24.087], [7.521, 9.986, 22.084], [1.507, 9.858, 18.24], [0.857, 1.233, 22.557], [8.63, 1.435, 19.672], [6.114, 4.732, 22.565], [9.111, 9.466, 19.098], [3.524, 2.982, 23.661], [2.226, 4.738, 24.04], [3.606, 1.276, 20.171], [7.527, 6.477, 22.082], [5.743, 3.256, 18.635], [2.522, 9.911, 20.006], [4.997, 2.983, 22.271], [4.996, 9.986, 22.279], [10.248, 6.486, 22.274], [2.225, 1.233, 24.03], [9.922, 4.738, 24.09], [1.209, 2.869, 16.617], [1.113, 8.21, 20.322], [8.777, 6.483, 23.667], [6.112, 1.235, 22.568], [9.92, 1.229, 24.085], [8.775, 2.984, 23.672], [2.412, 4.088, 15.571], [2.272, 2.987, 22.077], [7.548, 3.132, 19.925], [4.928, 1.326, 18.61], [7.527, 2.984, 22.086], [6.698, 8.201, 20.268], [10.248, 2.987, 22.282], [5.952, 1.749, 13.914], [9.318, 2.394, 12.47], [10.242, 9.983, 22.269], [7.481, 8.233, 24.036], [2.471, 6.538, 19.87], [2.272, 9.98, 22.076], [2.276, 6.483, 22.077], [2.103, 2.661, 19.867], [10.213, 4.839, 18.734], [4.666, 1.238, 24.089], [10.479, 8.429, 18.23], [3.524, 6.482, 23.665], [1.326, 4.749, 20.271], [7.558, 10.232, 20.043], [7.627, 6.303, 19.964], [6.357, 4.807, 20.534], [3.954, 10.006, 18.51], [10.131, 1.862, 15.986], [0.863, 4.737, 22.562], [6.556, -0.022, 18.327], [2.228, 8.235, 24.034], [2.99, 2.406, 17.948], [0.574, 2.954, 18.554], [8.775, 9.982, 23.666], [7.478, 1.237, 24.044], [2.92, 10.194, 16.729], [8.929, 4.716, 20.353], [4.668, 4.729, 24.084], [0.861, 8.237, 22.559], [6.11, 8.234, 22.565], [6.575, 5.825, 18.218], [2.976, 8.422, 15.954], [9.209, 6.722, 18.671], [1.107, 1.082, 20.459], [6.229, 1.348, 20.453], [3.698, 8.08, 20.01], [10.46, 8.593, 12.696], [5.503, 1.621, 11.736], [10.081, 9.473, 16.54], [8.475, 3.964, 13.597], [3.943, 5.424, 18.741], [1.572, 6.529, 13.06], [1.32, 6.651, 18.17], [4.614, 0.844, 16.523], [8.498, 3.681, 18.159], [8.552, 1.261, 13.93], [1.781, 6.24, 15.887], [4.248, 2.724, 15.309], [6.058, 9.851, 12.453], [5.996, 8.573, 14.48], [10.65, 10.62, 14.541], [8.777, 0.829, 17.431], [5.314, 8.189, 18.305], [5.318, 4.498, 16.442], [7.919, 4.429, 16.108]]}, "notes_on_the_results": {"known_limit": "Where our DFT code holds a lanthanide's 4f shell in the core, it uses pslibrary's PAW files with an added f projector. That projector was set by agreement with VASP, so a repeat in VASP isn't wholly independent. "}, "run_times": ["melt and quench of 2 cells with the learned potential PET-MAD, 64 runs (163 atoms): 2,333 to 4,987 s each on 4 vCPUs (AMD EPYC, Intel Xeon).", "r²SCAN relaxation in our DFT code, 128 runs (163 atoms): 156 to 1,598 s each on 16 vCPUs (AMD EPYC, Intel Xeon).", "HSE06 single point in our DFT code, 4 runs (163 atoms): 1,265 to 1,348 s each on 16 vCPUs (AMD EPYC, Intel Xeon)."]}